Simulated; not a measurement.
{"formula": "La8Co4Ag", "space_group": "C2/m", "property": "plasma frequency and Fermi velocity", "method": {"name": "r²SCAN", "program": "The DFT code and BoltzTraP2 26.3.1", "known_error": "In our tests on 28 metals, its plasma frequencies missed the measured ones by 13% in the median and were mostly too high, most of all in the magnets Fe and FeSn, at 1.7 and 2.6 times the measured."}, "notes": ["BoltzTraP2 interpolated the bands from 1152 irreducible k-points. The sums over the Fermi surface are at 300 K, without spin–orbit coupling. The plasma frequency is Drude's, unscreened. All electrons are taken to have one mean free path λ, which isn't calculated. Correlations that make electrons heavier are left out.", "These are the figures of the magnetic order that is given, and can change much with that order.", "The remaining notes are on the crystal's structure and ground state.", "r²SCAN puts the magnetic metals Cr, Fe and Co too low in energy beside many of their compounds, so one that has been made can seem unstable, most of all where that element is among its competing phases."], "caution": "The crystal's structure or ground state is in some doubt; see the notes after the results.", "structure": {"cell": {"a": 13.424, "b": 8.268, "c": 8.768, "beta": 128.11}, "sites": [["La", "4i", 0.1696, 0, 0.1757], ["La", "4i", 0.2791, 0, 0.8408], ["La", "8j", 0.056, 0.2946, 0.3272], ["Co", "4g", 0, 0.3333, 0], ["Co", "4i", 0.1898, 0, 0.4606], ["Ag", "2c", 0, 0, 0.5]], "relaxed_in": "r²SCAN", "starting_structure": "a calculated one from the Alexandria database"}, "values": {"plasma_frequency_eV": 1.97, "rms_fermi_velocity_1e5_m_per_s": 2.33, "resistivity_times_mean_free_path_1e-16_ohm_m2": 32.2, "lowest_plasma_frequency_eV": 1.71, "highest_plasma_frequency_eV": 2.3, "resistivity_times_mean_free_path_along_best_axis_1e-16_ohm_m2": 24.4, "resistivity_times_mean_free_path_along_worst_axis_1e-16_ohm_m2": 40.7, "spin_polarisation_of_current_percent": 2}, "ground_state": {"method": "r²SCAN", "program": "dft", "energy_above_hull_meV_per_atom": 102, "magnetic_order": "ferromagnetic", "kind_of_order_is_decided_in_this_method": false}, "notes_on_the_results": {"notes": ["The plasma frequency is 2.30 eV at 15° from the normal to the bc plane, 1.85 at 15° from c and 1.71 along b, with a root mean square of 1.97.", "The resistivity times λ is 24.4 × 10⁻¹⁶ Ω m² at 14° from the normal to the bc plane, 36.4 at 14° from c and 40.7 along b, with a harmonic mean of 32.2.", "The mean plasma frequency is 1.41 eV for the majority spin and 1.38 eV for the minority spin, which add in squares. In these sums the two spins have 0.42 and 0.39 states per eV and atom, with root-mean-square velocities of 2.31 and 2.34 × 10⁵ m/s. With one relaxation time, the current's spin polarisation is 2%, in favour of the majority spin.", "The remaining notes are on the crystal's structure and ground state.", "The crystal's relaxation moved far from the starting structure.", "The magnetic order is undecided, since the lowest states are too close to rank with confidence. DFT often gives a metal weak moments that the real one lacks, so this one's may not be real."]}, "run_times": {"this_property": ["r²SCAN single point with band energies, 8 runs (13 atoms, 252 k-points, spin-polarised): from 2.0 min (bands at 163 k-points) to 3.3 min (bands at 320 k-points) on 16 vCPUs (AMD EPYC), summing to 20 min.", "BoltzTraP2, band interpolation and Boltzmann transport, 4 runs (13 atoms): from 4 s (15 bands, 57 irreducible k-points) to 11 s (14 bands, 1,152 irreducible k-points) on 4 vCPUs (AMD EPYC), summing to 23 s.", "Together these used 5.5 vCPU-hours."]}}